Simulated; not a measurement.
{"formula": "Mg2Al4Si5O18", "space_group": "P1", "property": "Bader charges", "method": {"name": "r²SCAN, with Bader's analysis of the density", "program": "our DFT code", "known_error": "In our tests on over 100 crystals, our DFT code's and VASP's mean charges of an element differed by 0.01 e in the median, and by about 0.3 e at most, in perchlorates, where our DFT code's match a calculation with all the electrons."}, "notes": ["A Bader charge is not an oxidation state: in a salt it's usually smaller, and in an alloy it also counts how the atoms share the space.", "Our own script averages the atoms' charges, and gives any maximum of the density on a bond between two like atoms of a non-metal or metalloid to those atoms.", "The remaining notes are on the crystal's structure and ground state.", "The gap in r²SCAN is typically 20 to 30% too narrow, by our tests."], "values": {"mean_charges_e": {"Mg": 1.78, "Al": 2.58, "Si": 3.35, "O": -1.7}, "mean_basin_volumes_Å3": {"Mg": 4.8, "Al": 3.5, "Si": 2.8, "O": 17.4}}, "structure": {"cell": {"a": 9.38, "b": 9.708, "c": 9.777, "alpha": 60.63, "beta": 89.94, "gamma": 89.95}, "sites": [["Mg", "1a", 0, 0, 0], ["Mg", "1a", 0.0002, 0.3357, 0.3388], ["Mg", "1a", 0.5022, 0.0008, 0.9989], ["Mg", "1a", 0.5029, 0.3334, 0.3428], ["Al", "1a", 0.0004, 0.1669, 0.1687], ["Al", "1a", 0.251, 0.4118, 0.5607], ["Al", "1a", 0.5017, 0.1668, 0.1694], ["Al", "1a", 0.5009, 0.1708, 0.6641], ["Al", "1a", 0.502, 0.6676, 0.17], ["Al", "1a", 0.7507, 0.0311, 0.5618], ["Al", "1a", 0.7501, 0.5553, 0.4062], ["Al", "1a", 0.9988, 0.6671, 0.1715], ["Si", "1a", -0.0001, 0.1702, 0.6653], ["Si", "1a", 0.2489, 0.5667, 0.0362], ["Si", "1a", 0.2494, 0.784, 0.2847], ["Si", "1a", 0.2507, 0.0452, 0.3986], ["Si", "1a", 0.2514, 0.2964, 0.9356], ["Si", "1a", 0.25, 0.936, 0.7678], ["Si", "1a", 0.7505, 0.2921, 0.7792], ["Si", "1a", 0.751, 0.7699, 0.9358], ["Si", "1a", 0.7523, 0.3966, 0.0483], ["Si", "1a", 0.753, 0.9371, 0.2823], ["O", "1a", 0.0957, 0.3163, 0.5451], ["O", "1a", 0.1037, 0.022, 0.7906], ["O", "1a", 0.1091, 0.1539, 0.3224], ["O", "1a", 0.1104, 0.1849, 0.0151], ["O", "1a", 0.1102, 0.8156, 0.1714], ["O", "1a", 0.1107, 0.5348, 0.147], ["O", "1a", 0.2408, 0.7489, 0.8893], ["O", "1a", 0.2432, 0.6081, 0.4241], ["O", "1a", 0.2481, 0.439, 0.9769], ["O", "1a", 0.2483, 0.9085, 0.3504], ["O", "1a", 0.2498, 0.9716, 0.5878], ["O", "1a", 0.2538, 0.3673, 0.7528], ["O", "1a", 0.3884, 0.014, 0.803], ["O", "1a", 0.3914, 0.1849, 0.0169], ["O", "1a", 0.3917, 0.5406, 0.1377], ["O", "1a", 0.3917, 0.8132, 0.1767], ["O", "1a", 0.3922, 0.1521, 0.3222], ["O", "1a", 0.3908, 0.3163, 0.5284], ["O", "1a", 0.6, 0.5248, 0.3205], ["O", "1a", 0.6071, 0.1545, 0.5291], ["O", "1a", 0.6087, 0.322, 0.1518], ["O", "1a", 0.6096, 0.0179, 0.1746], ["O", "1a", 0.6099, 0.8033, 0.0143], ["O", "1a", 0.6122, 0.1776, 0.8103], ["O", "1a", 0.7505, 0.4359, 0.6076], ["O", "1a", 0.7505, 0.8789, 0.752], ["O", "1a", 0.7526, 0.5843, 0.9802], ["O", "1a", 0.7543, 0.7541, 0.3438], ["O", "1a", 0.7589, 0.3458, 0.912], ["O", "1a", 0.7618, 0.9841, 0.416], ["O", "1a", 0.8914, 0.0219, 0.1662], ["O", "1a", 0.8932, 0.3202, 0.1572], ["O", "1a", 0.8933, 0.8037, 0.0131], ["O", "1a", 0.8986, 0.1831, 0.7983], ["O", "1a", 0.9005, 0.5224, 0.3214], ["O", "1a", 0.9061, 0.1434, 0.5438]], "relaxed_in": "r²SCAN", "starting_structure": "a calculated one from the Alexandria database"}, "ground_state": {"method": "r²SCAN", "program": "our DFT code", "energy_above_hull_meV_per_atom": 23, "magnetic_order": "none"}, "notes_on_the_results": {"notes": ["The basins leave out 10% of the cell, where the density is under 0.001 electrons per bohr³.", "The remaining notes are on the crystal's structure and ground state.", "Another structure of this formula, one from the Materials Project in space group Cccm, lies 23 meV per atom below the crystal."]}, "run_times": {"this_property": ["Our DFT code, r²SCAN single point with Bader charges (58 atoms, 4×4×4 k-mesh): 64 s on 16 vCPUs (AMD EPYC)."]}}